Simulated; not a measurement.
{"step": "HCOOH* → CHOH* + O*", "covered_by": "dmbd*, 2 in the cell, or 1.3 a nm²", "abbreviations": {"dmbd": "2,3-dimethylbutadiene, C6H10"}, "face": "Ru(0001)", "about": "Part of a network of reactions for the thermal atomic layer deposition of Ru on itself. The slab was cut from the crystal at rev-vdW-DF2's lattice (a = 2.711, c = 4.276 Å), and is 6.4 Å thick, with its lowest 50% of atoms held. In rev-vdW-DF2's tests of this slab with Cl, CO and an adatom, a finer k-mesh than the energies' moved an energy of adsorption by up to 0.01 eV (0.5%), a wider cell (where the site was the same) by 0.01 eV (0.6%), and more held layers by 0.07 eV (3.3%), where the percentages are of those energies' mean size.", "method": "Plane-wave PAW DFT in our DFT code. rev-vdW-DF2 made the structures and vibrations, from starts that learned potentials proposed, and r²SCAN+rVV10, optB88-vdW and RPBE are single points on those structures. optB88-vdW is close kin to rev-vdW-DF2, so their agreement shows little. RPBE has no dispersion, so it binds large fragments too weakly, to the slab and to each other. A star marks what is adsorbed. Energies are electronic, with no zero-point energy unless they say so. PET-MAD ran with D3 dispersion. The slab is Ru100, with its lowest 50 atoms held, in a cell of 1.59 nm² by 25 Å, with a dipole correction. Its k-mesh is 2×2 shifted for structures and 3×3 shifted for energies, which are extrapolated from a Gaussian smearing of 0.2 eV. Each energy had a search for lower electronic states. rev-vdW-DF2's also tested for a magnet, and the other methods have spin only where it found one. In a bond or a structure the slab's atoms are marked (s) and the layer's (l), and z is from the slab's highest atom under the layer alone. Atoms count as bonded within 1.22 times the sum of their covalent radii plus 0.1 Å, and hollows of different stacking aren't told apart. Wavenumbers are with the slab held still, so by the reduced mass the stretch of a bond to one of its atoms is too low, by up to about half where that atom is much the lighter. The layer is held still too, so the stretch of a heavy atom's bond to one of its light atoms can be several times too low. The layer's copies are spectators, and whatever the equation names is added to them. Every structure has that same count, which stay whole on the slab but are arranged anew, and its energy is taken against the layer alone, as its own search arranged it, which needn't be the lowest way. What is added can squeeze the spectators into the rest of a small cell, which can cost more than on a wide face at this coverage. Only a metal atom that is added, bare or in a complex, may bond to spectators, and not if one of its ligands is their like. Any other bond to one counts as another species, and so as another step. Whether such a layer would form, or last at a process's temperature, isn't tested here. Each reactant and product is at its lowest found, in a cell of its own with the whole layer.", "the_layer_alone_in_rev-vdW-DF2": {"copies_by_their_bonds": {"C to 1 Ru (×2); C to 2 Ru; C to 3 Ru; H to 1 Ru (×2)": 1, "C to 1 Ru (×3); C to 3 Ru": 1}}, "search": "The learned potential PET-MAD began 18 scans and 40 guesses with the bonds half made, tried tops in 112 further arrangements of the spectators, and refined the lowest. DFT tried 3 of its lowest paths, and a lower one may exist. Moves between sites, of the spectators too, are taken to be faster than the step.", "known_errors": ["Against 15 barriers of small molecules on Ru, Rh, Ir and NiAl, derived from measurements (three are those of functionals that match molecular beams, one of them RPBE), the mean absolute error was 0.41 eV (46% of the mean size) in rev-vdW-DF2, 0.50 (55%) in r²SCAN+rVV10, 0.35 (39%) in optB88-vdW and 0.16 (18%) in RPBE. On average rev-vdW-DF2 put the 7 from the gas 0.56 eV (77%) too low, the 5 splittings on the surface 0.29 eV (31%) too low and the 3 recombinations 0.28 eV (22%) too high. In rev-vdW-DF2, 29 differences between them of over 0.2 eV (0.87 on average) were 58% off, and 86% had the right sign. So rev-vdW-DF2 missed our pass mark (0.2 eV and 25%, with differences under 50% off and 85% right in sign). RPBE met it. Trends between faces are barely tested. No measured case had a halogen, a precursor or a large ligand, or was on Mo or a silicide.", "That check is of clean faces. Among spectators only two values were checked, water's binding among O on Ru and CO's barrier to burning among O on Rh (with 0.44 of a layer, against the measured 0.5), and the mean absolute error was 0.18 eV (20% of the mean size) in rev-vdW-DF2, 0.33 (37%) in r²SCAN+rVV10, 0.18 (21%) in optB88-vdW and 0.27 (30%) in RPBE. These are too few for a pass.", "A lower arrangement may exist. A fragment that is no step's reactant has seldom had such a start.", "Of 161 random states and tops on covered faces, a search twice as long from another seed found one lower by over 0.1 eV for 29 (18%), by 1.12 eV at most, and only a higher one for 25. It found one for 1 of the 2 that had none.", "In 14 random cases with no spin in the narrower cells, VASP's r²SCAN+rVV10 gave the saddles' heights over their two ends within 0.008 eV of this program's on average (1.0% of their mean size), and 0.04 eV at worst."], "outcome": "The top is a saddle that was converged on DFT's forces, with a negative curvature along its mode. DFT relaxations from its two sides gave the structures before and after it. Those could stop at 0.05 eV/Å, so either may be a shelf and no true minimum.", "top_above_the_reactants_eV": {"covered": {"rev-vdW-DF2": 0.66, "r²SCAN+rVV10": 0.61, "optB88-vdW": 0.53, "RPBE": 0.94, "range": "0.41 eV, 60% of their mean size (0.13 eV without RPBE)"}, "clean": {"rev-vdW-DF2": 0.59, "r²SCAN+rVV10": 0.55, "optB88-vdW": 0.63, "RPBE": 0.9}}, "top_above_the_free_molecule_eV": {"covered": {"rev-vdW-DF2": -0.16, "r²SCAN+rVV10": -0.36, "optB88-vdW": -0.25, "RPBE": 0.8, "range": "1.16 eV, 296% of their mean size (0.20 eV without RPBE)", "signs": "differ, but only by RPBE's"}, "clean": {"rev-vdW-DF2": -0.25, "r²SCAN+rVV10": -0.47, "optB88-vdW": -0.23, "RPBE": 0.72}}, "top_above_the_products_eV": {"covered": {"rev-vdW-DF2": 1.28, "r²SCAN+rVV10": 1.39, "optB88-vdW": 1.18, "RPBE": 1.1, "range": "0.29 eV, 23% of their mean size (0.21 eV without RPBE)"}, "clean": {"rev-vdW-DF2": 1.2, "r²SCAN+rVV10": 1.31, "optB88-vdW": 1.19, "RPBE": 1.06}}, "reaction_energy_eV": {"covered": {"rev-vdW-DF2": -0.62, "r²SCAN+rVV10": -0.77, "optB88-vdW": -0.65, "RPBE": -0.17, "range": "0.60 eV, 109% of their mean size (0.15 eV without RPBE)", "signs": "agree"}, "clean": {"rev-vdW-DF2": -0.61, "r²SCAN+rVV10": -0.76, "optB88-vdW": -0.56, "RPBE": -0.15}}, "rise_of_the_top_from_the_clean_face_eV": {"rev-vdW-DF2": 0.09, "r²SCAN+rVV10": 0.11, "optB88-vdW": -0.02, "RPBE": 0.09, "range": "0.13 eV, of values near zero (0.13 eV without RPBE)", "signs": "too near zero to tell"}, "rates": {"about": "By transition-state theory, at kT/h over the highest in free energy of the top and the two sides, with no tunnelling, diffusion or count of equivalent paths. Where two fragments meet, a constant is per site, and is to be multiplied by both coverages. The adsorbate's atoms vibrate harmonically on a rigid slab, with imaginary modes and those under 50 cm⁻¹ raised to that, which understates the entropy of what is loosely bound. They leave out the layer's own vibrations and the entropy of its arrangements.", "°C": [200, 300, 400], "forward": {"rev-vdW-DF2_zero_point_change_to_the_top_eV": -0.03, "rev-vdW-DF2_prefactor_over_the_top_at_300_°C_per_s": "1.1e+12", "log10_rate_constant_per_s": {"rev-vdW-DF2": [5.3, 6.5, 7.4], "r²SCAN+rVV10": [5.8, 6.9, 7.7], "optB88-vdW": [6.7, 7.6, 8.3], "RPBE": [2.4, 4.1, 5.3], "range": [4.3, 3.5, 3.0], "range_without_RPBE": [1.4, 1.1, 0.9]}}, "backward": {"rev-vdW-DF2_zero_point_change_to_the_top_eV": 0.02, "rev-vdW-DF2_prefactor_over_the_top_at_300_°C_per_s": "1.6e+13", "log10_rate_constant_per_s": {"rev-vdW-DF2": [-0.6, 1.8, 3.5], "r²SCAN+rVV10": [-1.8, 0.9, 2.7], "optB88-vdW": [0.4, 2.7, 4.3], "RPBE": [1.2, 3.3, 4.8], "range": [3.0, 2.4, 2.1], "range_without_RPBE": [2.2, 1.8, 1.6]}}, "from_the_gas": {"about": "Of an ideal gas that is trapped at every collision, and then either leaves or takes this step, on 15 sites a nm². It assumes a free way to where the path begins, which may be a ready hole in the layer, so the real chance may be orders of magnitude lower.", "collisions_per_site_and_s_at_10_Pa": [12000.0, 11000.0, 10000.0], "log10_chance_per_collision_if_the_way_in_is_free": {"rev-vdW-DF2": [-2.9, -3.2, -3.3], "r²SCAN+rVV10": [-0.9, -1.4, -1.8], "optB88-vdW": [-2.0, -2.4, -2.6], "RPBE": [-13.2, -11.6, -10.5], "range": [12.3, 10.2, 8.7], "range_without_RPBE": [2.0, 1.8, 1.5]}}}, "in_rev-vdW-DF2": {"apart": {"HCOOH*": "O to 1 Ru", "CHOH*": "C to 2 Ru; O to 1 Ru", "O*": "O to 3 Ru"}, "along_the_path": {"before": {"eV_against_the_top_on_the_structures_mesh": -0.34, "parting_O1–C2_Å": 1.41, "bonded": "O to 2 Ru; C to 1 Ru"}, "top": {"eV_against_the_top_on_the_structures_mesh": 0.0, "parting_O1–C2_Å": 1.78, "bonded": "O to 3 Ru; C to 1 Ru"}, "after": {"eV_against_the_top_on_the_structures_mesh": -1.17, "parting_O1–C2_Å": 2.87, "bonded": "O to 3 Ru; C to 3 Ru; H to 1 Ru"}}, "at_the_top": {"bonds_to_the_slab_Å": {"O1–Ru(s)": [2.05, 2.05, 2.15], "C2–Ru(s)": [2.02]}, "own_bonds_Å": {"O1–C2": 1.78, "C2–H3": 1.1, "C2–O4": 1.32, "O4–H5": 1.0}, "bader_charge_e": -0.71, "bader_charges_e": {"O1": -0.85, "C2": 0.65, "H3": 0.07, "O4": -1.1, "H5": 0.54}, "work_function_eV": {"the_layer_alone": 4.05, "with_it": 3.98}, "wavenumbers_cm-1": "286i 90 152 249 292 353 452 531 625 987 1168 1216 1349 3006 3196", "to_the_nearest_spectators_Å": ["H3–H(l) 3.11", "C2–H(l) 4.53"], "structure_Å": "O1 0.00 0.00 1.25; C2 1.40 -0.79 2.02; H3 1.72 0.07 2.61; O4 1.04 -1.79 2.81; H5 0.90 -2.60 2.24; Ru(s) -1.32 -0.88 -0.05; Ru(s) 1.53 -0.87 0.00; Ru(s) 0.12 1.59 -0.05; H(l) 3.58 2.57 2.68; H(l) 5.39 -2.92 2.17"}}, "notes": ["Some of the clean face's values are from a cell of another width."], "doubts": ["The barrier to getting through the layer from the gas has no estimate here, and may be what limits this step.", "Some of these results are doubtful; see the notes after them."], "notes_on_the_results": {"doubts": ["In rev-vdW-DF2 3 of 4 starts of CHOH* didn't stay as they were. The lowest of those became COH* + H*, 0.99 eV below the given state, which may be short-lived.", "In rev-vdW-DF2 1 of 4 starts of CHOH* on the clean face didn't stay as they were. The lowest of those became COH* + H*, 0.90 eV below the given state, which may be short-lived."]}, "run_times": ["a search for a fragment's layers with the learned potential PET-MAD (212 atoms): 4,407 s on 16 vCPUs (AMD EPYC).", "anneals by molecular dynamics, and relaxations with a learned potential, and not DFT (132 atoms): 113 s on one shared H100.", "relaxations with a learned potential, and not DFT (132 atoms): 1 s on one shared H100.", "rev-vdW-DF2 relaxation of a slab in our DFT code, 4 runs (132 atoms): 158 to 423 s each on 16 vCPUs (AMD EPYC).", "a run of our DFT code that needed more memory (132 atoms): 815 s on 16 vCPUs (AMD EPYC).", "rev-vdW-DF2 single point on a slab in our DFT code, with a search for lower electronic states (132 atoms): 463 s on 32 vCPUs (AMD EPYC).", "a search for a fragment's poses with the learned potential PET-MAD (105 atoms): 618 s on 16 vCPUs (AMD EPYC).", "a search for a step's saddles with the learned potential PET-MAD, 2 runs (105 to 137 atoms): 1,487 to 1,687 s each on 16 vCPUs (AMD EPYC, Intel Xeon).", "a search for a fragment's poses among spectators with the learned potential PET-MAD (137 atoms): 531 s on 16 vCPUs (AMD EPYC).", "rev-vdW-DF2 search for a saddle and its ends in our DFT code, with the learned potential PET-MAD choosing the steps (137 atoms): 1,948 s on 16 vCPUs (AMD EPYC).", "r²SCAN+rVV10 single point on a slab in our DFT code, with a search for lower electronic states, 2 runs (132 to 137 atoms): 349 to 1,063 s each on 16 vCPUs (AMD EPYC, Intel Xeon).", "optB88-vdW single point on a slab in our DFT code, with a search for lower electronic states, 2 runs (132 to 137 atoms): 102 to 131 s each on 16 vCPUs (AMD EPYC).", "RPBE single point on a slab in our DFT code, with a search for lower electronic states, 2 runs (132 to 137 atoms): 103 to 240 s each on 16 vCPUs (AMD EPYC, Intel Xeon).", "rev-vdW-DF2 single point on a slab in our DFT code, with a search for lower electronic states, 2 runs (132 to 137 atoms): 83 to 3,114 s each on 16 vCPUs (AMD EPYC, Intel Xeon).", "rev-vdW-DF2 force constants of an adsorbate by finite differences in our DFT code (137 atoms): 1,265 s on 16 vCPUs (AMD EPYC)."]}